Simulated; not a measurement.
{"formula": "Nb3Mo4", "space_group": "I4/mmm", "property": "electric field gradients and quadrupole couplings", "method": {"name": "r²SCAN", "program": "dft", "known_error": "In our tests on 74 crystals, 83 quadrupole couplings of various elements lay typically 10% from the measured ones, and within 25% four times in five, though small ones can be far off."}, "notes": ["The gradients are for atoms at rest. Vzz is the tensor's principal value of largest size. A coupling is the size of eQVzz/h, for the isotope's tabulated quadrupole moment Q (Stone, IAEA, INDC(NDS)-0833, 2021). A site's number counts its element's sites in the structure's order."], "caution": "Some of these results are doubtful; see the notes after them.", "structure": {"cell": {"a": 3.206, "c": 22.523}, "sites": [["Nb", "2a", 0, 0, 0], ["Nb", "4e", 0, 0, 0.1427], ["Mo", "4e", 0, 0, 0.2834], ["Mo", "4e", 0, 0, 0.4279]], "relaxed_in": "r²SCAN", "starting_structure": "a guess, made by putting other elements into another crystal's structure, and relaxing or resizing it with learned potentials"}, "values": {"sites": {"Nb1": {"Vzz_1e21_V_per_m2": -0.38, "asymmetry": 0.0, "Vzz_axis": "along c", "isotope": "93Nb", "quadrupole_coupling_size_MHz": 2.97, "highest_NQR_line_MHz": 0.495}, "Nb2": {"Vzz_1e21_V_per_m2": 0.22, "asymmetry": 0.0, "Vzz_axis": "along c", "isotope": "93Nb", "quadrupole_coupling_size_MHz": 1.7, "highest_NQR_line_MHz": 0.284}, "Mo1": {"Vzz_1e21_V_per_m2": -0.85, "asymmetry": 0.0, "isotope": "95Mo", "quadrupole_coupling_size_MHz": 0.454, "highest_NQR_line_MHz": 0.136}, "Mo2": {"Vzz_1e21_V_per_m2": 0.84, "asymmetry": 0.0, "isotope": "95Mo", "quadrupole_coupling_size_MHz": 0.447, "highest_NQR_line_MHz": 0.134}}}, "ground_state": {"method": "r²SCAN", "program": "dft", "energy_above_hull_meV_per_atom": 2, "magnetic_order": "none"}, "notes_on_the_results": {"notes": ["At Nb2, a coarser mesh of k-points changes the gradient by 12%.", "By Löwdin's projections, Nb1's d orbitals hold 4.26 electrons, and dxy + dx²−y² − (dxz + dyz)/2 − dz² is −0.01, with z along the axis of Vzz; Nb2's d orbitals hold 4.26 electrons, and dxy + dx²−y² − (dxz + dyz)/2 − dz² is 0.00, with z along the axis of Vzz. These counts move charge from anions to cations, so they compare only between sites with like neighbours, and to about 0.03 electron. A positive imbalance makes Vzz more positive, but uneven p orbitals, which aren't counted, often outweigh it.", "At Mo1 and Mo2, a coarser mesh of k-points may change the gradient by up to a quarter, or by 0.04 × 10²¹ V/m² where it is small.", "The remaining notes are on the crystal's structure and ground state.", "Learned potentials relaxed some other structures of this formula and put them higher, and DFT didn't calculate them, so one may still be lower."]}, "run_times": {"this_property": ["r²SCAN single point with electric field gradients (7 atoms, 3,888 k-points): 13 s on 16 vCPUs (AMD EPYC).", "r²SCAN single point with electric field gradients (7 atoms, 1,600 k-points): 18 s on 4 vCPUs (AMD EPYC).", "r²SCAN single point (7 atoms, 1,125 k-points): 20 s on 4 vCPUs (AMD EPYC).", "Together these used 6.0 vCPU-minutes."]}}